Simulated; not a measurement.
{"material": "amorphous Ta₀.₇Ga₀.₃O₂.₂ on Si", "family": "amorphous insulators on silicon, germanium and other cubic channels", "design": {"channel": "Si", "host": "Ta", "guest": "Ga", "share": 0.3, "nitrogen": 0}, "what": "band alignment of amorphous Ta₀.₇Ga₀.₃O₂.₂ and Si(001), as the mean of 10 stacks", "method": "A stack is periodic, with two abrupt interfaces on Si(001), and has no native oxide, interlayer, hydrogen or fixed charge. The insulator has just enough extra anions to take the electrons of the faces' cut bonds. The insulator was melted and quenched between the faces by the learned potential PET-MAD, with every mass set to 25 u, under restraints that keep the channel whole, its back bonds free of anions, the anions apart and the film unpolarised. Then r²SCAN relaxed it for up to about eight steps at one k-point, with the channel's inner planes held, and lined up the two sides by the potentials at their atoms. The insulator's edges are medians over 6 cells of the glass alone, which PET-MAD quenched and r²SCAN relaxed. They are from PBE0 with 1/ε∞ of exact exchange, in one snapshot of PET-MAD's zero-point and 300 K vibrations. The channel's edges are HSE06's at r²SCAN's lattice, with the valence edge raised as spin–orbit coupling raises r²SCAN's. The code is our DFT code, but for the channel's lattice and spin–orbit shift and the glass's ε∞, which are VASP's. The optical permittivity is from r²SCAN in VASP.", "check_against_measurements": {"summary": "This method failed its check, against internal photoemission from one group on 12 channels and photoemission from seven groups on silicon. Between channels, a change in the insulator's conduction edge over the channel's valence edge was 0.68 eV off (root mean square), where 0.5 was allowed and predicting no change gives 0.70. A change of insulator was 0.69 eV off for electrons, against 0.64, and 0.87 for holes, against 0.92. Without silica, both were about twice as far off as predicting no change. Against internal photoemission, the conduction edges of insulators other than silica lay 0.5 eV too low on silicon, on average, and 0.5 eV too high on germanium. Barriers for holes were 0.7 eV too high on average, and Al₂O₃'s and HfO₂'s on silicon 0.9 to 2.3 eV too high. Nine of the alloy channels weren't compared, SiGe among them. The channel's gap, which the barrier for electrons subtracts, is unchecked, as are the density, the permittivity and the bonds.", "properties": {}}, "caveats": ["The potential feels no long-range field, and it sets where the ions near the interface end up, and so the interface's dipole. Melting eight pairs again in r²SCAN moved their mean barriers by up to 0.7 eV, and the standard errors leave that out.", "A stack has a gap if r²SCAN gives it over 0.3 eV at its one k-point. The others are averaged in, and the mean is unsound if they are the majority.", "By our own rule, a cell is partly crystallised if its cations' strongest Bragg peak is over half a perfect crystal's. Glassy ones have 0.15 to 0.4 of it, and some lie between.", "The hybrid's gaps of these glasses can miss those of real films by about 2 eV either way. Silica's is 9.9 eV against a measured 8.9 (Afanas'ev and Stesmans, 2000)."], "against_photoemission": "This very pair wasn't compared. In the check's Ta₂O₅ on Si, the barrier for holes is 0.53 eV above one group's measured value. This design may miss by another amount.", "percent_of_stacks_with_a_gap": 90.0, "channel_gap_ev": 1.117, "values": {"electron_barrier_ev": 0.828, "hole_barrier_ev": 4.109, "insulator_gap_ev": 6.053, "density_g_cm3": 6.275, "optical_permittivity": 3.552}, "standard_errors_of_sampling": {"electron_barrier_ev": 0.126, "hole_barrier_ev": 0.112, "insulator_gap_ev": 0.101, "density_g_cm3": 0.144, "optical_permittivity": 0.062}, "standard_deviation_between_stacks_ev": 0.329, "with_the_glass_edges_from": {"r2scan": {"electron_barrier_ev": -0.009, "hole_barrier_ev": 2.982}, "hse06": {"electron_barrier_ev": 0.378, "hole_barrier_ev": 3.691}, "dielectric_dependent_pbe0_at_rest": {"electron_barrier_ev": 0.871, "hole_barrier_ev": 4.287}}, "partly_crystallised_but_counted_with_the_rest": {"stacks": "0 of 10", "cells_of_the_glass": "0 of 6"}, "definitions": "The barrier for holes is the channel's valence edge less the insulator's, and that for electrons is the insulator's conduction edge less the channel's. By our own rule, the glass's valence edge passes over one filled level for every 20 anions, which in oxides usually puts it 0.2 to 0.7 eV under the highest, and with nitrogen can put it further. Its conduction edge passes over up to as many empty levels that are spread over fewer than ten atoms.", "run_times": ["r²SCAN and HSE06 on the channel's crystal in our DFT code (8 atoms): 26 s on 16 vCPUs (Intel Xeon).", "melt, quench and vibrations of the glass with PET-MAD, 6 runs (96 atoms): 1,334 to 1,470 s each on 4 vCPUs (AMD EPYC).", "r²SCAN relaxation of the glass in our DFT code, 6 runs (96 atoms): 262 to 1,346 s each on 16 vCPUs (Intel Xeon).", "levels of the glass in our DFT code, once with HSE06 and twice with dielectric-dependent PBE0, 6 runs (96 atoms): 199 to 404 s each on 16 vCPUs (AMD EPYC).", "melt and quench of the insulator on the channel with PET-MAD, 10 runs (219 atoms): 536 to 1,409 s each on 16 vCPUs (AMD EPYC, Intel Xeon).", "r²SCAN relaxation of the stack in our DFT code, 10 runs (219 atoms): 137 to 430 s each on 16 vCPUs (AMD EPYC, Intel Xeon)."]}